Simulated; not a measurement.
{"formula": "K2HgO2", "space_group": "I4/mmm", "property": "surface energy and band edges", "of": {"face": "(0 0 1)", "termination": "K, with O at 0.40 Å beneath it as cut"}, "method": {"name": "r²SCAN on a slab, with HSE06 for the band edges that are marked so", "program": "dft", "known_error": "In our tests on ten faces, ionisation energies were on average 0.4 eV off in HSE06 and 0.8 in r²SCAN, and up to 1.1 and 1.7 too low (MgO), and seven faces' affinities 0.3 and 0.4 eV off on average, and up to 0.9 and 1.2; the surface energy is untested."}, "notes": ["The cut breaks 13.2 K–O (2.64 Å) bonds per nm², for the two new faces together.", "The slab is bare and stoichiometric. A learned potential (PET-OMat) chose its cut and starting positions, from which r²SCAN relaxed it, with its middle held. A reconstruction may have been missed.", "The values leave out spin–orbit coupling.", "The remaining notes are on the crystal's structure and ground state.", "The gap in r²SCAN is typically 20 to 30% too narrow, by our tests."], "structure": {"cell": {"a": 3.899, "c": 13.957}, "sites": [["K", "4e", 0, 0, 0.3301], ["Hg", "2a", 0, 0, 0], ["O", "4e", 0, 0, 0.141]], "relaxed_in": "r²SCAN", "starting_structure": "a measured one from the Crystallography Open Database", "slab": {"atoms": 15, "thickness_A": 20.9, "surface_cell": {"a": 3.9, "b": 3.9, "gamma": 90.0}}}, "values": {"surface_energy_J_per_m2": 0.28, "ionisation_energy_eV": 3.17, "electron_affinity_eV": 0.68, "ionisation_energy_hse06_eV": 3.99, "electron_affinity_hse06_eV": 0.57, "gap_at_face_eV": 2.49, "tensile_surface_stress_averaged_over_directions_N_per_m": 0.7, "outer_atoms_move_out_from_slab_middle_A": {"K": -0.01}}, "ground_state": {"method": "r²SCAN", "program": "dft", "energy_above_hull_meV_per_atom": 0, "magnetic_order": "none"}, "run_times": {"this_property": ["The learned potential PET-OMat, first guess at the structure, which DFT may not use (5 atoms): 10 s on 4 vCPUs (AMD EPYC).", "The learned potential PET-OMat, screening and relaxations of candidate slabs, 3 runs (at most 128 atoms): from 27 s (1 face) to 4.0 min (13 faces) on 16 vCPUs (AMD EPYC), summing to 5.1 min.", "r²SCAN relaxation in a fixed cell, 4 runs (cell with vacuum): from 12 s (40 atoms, 9 k-points, 2 steps) to 20 s (30 atoms, 9 k-points, 5 steps) on 16 vCPUs, summing to 57 s.", "r²SCAN relaxation in a fixed cell, 2 runs (25 k-points, cell with vacuum): 17 s (10 atoms, 4 steps) and 18 s (15 atoms, 2 steps) on 4 vCPUs (Intel Xeon).", "r²SCAN single point, 10 runs: from 9 s (5 atoms, 144 k-points) to 66 s (30 atoms, 16 k-points, cell with vacuum) on 4 vCPUs (Intel Xeon), summing to 4.2 min.", "r²SCAN single point, 2 runs (cell with vacuum): 11 s (30 atoms, 18 k-points) and 17 s (40 atoms, 16 k-points) on 16 vCPUs (AMD EPYC).", "r²SCAN single point with band energies, 2 runs (cell with vacuum): 29 s (30 atoms, 18 k-points, bands at 32 k-points) and 40 s (40 atoms, 16 k-points, bands at 26 k-points) on 16 vCPUs (AMD EPYC).", "r²SCAN single point with band energies, 3 runs: from 5 s (5 atoms, 64 k-points, bands at 1 k-point) to 24 s (15 atoms, 36 k-points, bands at 23 k-points, cell with vacuum) on 4 vCPUs (Intel Xeon), summing to 35 s.", "HSE06 single point with band energies (5 atoms, 147 k-points, bands at 1 k-point): 14 s on 16 vCPUs (Intel Xeon).", "HSE06 single point, 3 runs (cell with vacuum): from 13 s (10 atoms, 16 k-points) to 36 s (30 atoms, 9 k-points) on 16 vCPUs (AMD EPYC), summing to 80 s.", "Together these used 2.8 vCPU-hours.", "These runs were for 3 cuts of its faces together."]}}